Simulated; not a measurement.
{"film": "Cu", "face": "Cu(111)", "precursor": "Cu(P(CH3)3)(acac)", "co_reactants": ["CH3CH(CH3)OH"], "abbreviations": {"Hacac": "acetylacetone (enol), C5H8O2", "acac": "acetylacetonate, C5H7O2"}, "about": "A calculated cycle of thermal atomic layer deposition (ALD), in growth on one face of the film itself, so it says nothing of nucleation on another material. Its values are calculated, and use a measurement only where they say so. The precursor and the process may never have been tried, and volatility wasn't calculated. * marks an adsorbed species, (g) a gas and (s) a solid. Formulas show which atoms are joined, and no multiple bonds.", "caveat": "In rev-vdW-DF2's tests of this slab with Cl, CO and an adatom, a finer k-mesh than the energies' moved an energy of adsorption by up to 0.02 eV (1.4%), a wider cell (where the site was the same) by 0.03 eV (2.2%), and more held layers by 0.04 eV (3.0%), where the percentages are of those energies' mean size.", "series": ["Thermal ALD on Cu(111) with CH3CH(CH3)OH, in which the metal's precursor changes", "Thermal ALD on Cu(111) from Cu(P(CH3)3)(acac), in which the co-reactant changes", "Thermal ALD from Cu(P(CH3)3)(acac) and CH3CH(CH3)OH, in which the film or its face changes"], "conditions": "Cu(P(CH3)3)(acac) at 10 Pa for 2 s, then CH3CH(CH3)OH at 100 Pa for 10 s, each followed by 5 s in vacuum.", "method": {"slab": "The slab was cut from the crystal at rev-vdW-DF2's lattice (a = 3.608 Å), and is 6.2 Å thick, with its lowest 50% of atoms held.", "dft": "Plane-wave PAW DFT in our DFT code. Each adsorbed fragment and each step was calculated alone on a slab about 11 to 14 Å wide. Learned potentials proposed poses and paths, and rev-vdW-DF2 gave the structures and the adsorbates' harmonic vibrations. r²SCAN+rVV10, optB88-vdW and RPBE are single points on those. optB88-vdW is close kin to rev-vdW-DF2, so their agreement shows little. RPBE has no dispersion, and can leave a molecule unbound on those structures, which acts as a false barrier to its landing, so its kinetics means little for bulky precursors.", "network": "The steps were listed by rule: the loss of each ligand, the scissions of small fragments, chosen transfers of H and of ligands, and the ways to volatile products. A step outside that list may be faster. A metal complex or silane that any of our cycles doses is taken only in the pose in which it lands, even where a step makes it on the face. Some have a form that is lower by 0.2 to about 2 eV, so such a step can be far too slow. A larger ligand breaks down only by the one or two routes that a rough search with the learned potential PET-MAD found easiest, and takes H in one order. That choice matters: for one Ru precursor, adding other cycles' carbon fragments cut the growth 7 to 600 times, and the precursor's own deposition thousands of times.", "rates": "Harmonic transition-state theory, on the adsorbates' own modes less a saddle's lowest, with those under 50 cm⁻¹ raised to that, and ideal gases with their full entropy. There's no tunnelling, and equivalent paths count once. Diffusion and a molecule's landing in its adsorbed state are assumed to have no barrier. An atom joins or leaves a solid, with no barrier, as a bare adatom. On a flat face a lone one usually lies well above the solid, so the last ligand may leave more easily at a real step or island. A metal atom can also do so with one of the face's O, as at a kink, and in a further run with one halogen. Either can give etching, which may or may not be real. Where DFT's layers of a compound film's own elements, or of Al or Zn, gather into islands, atoms also pass straight between those and the solids, which can speed etching as well as growth, though a step's values are a lone adatom's. Other atoms first have to leave theirs.", "simulation": "Our own mean-field rate equations, with 15 sites a nm² and nothing fitted to measurements, ran from the clean face for up to 100 cycles. Residues can go on building up for thousands, so even a growth that isn't marked as still changing may later fall, or stop. By-products never return, one with a metal, Si or B but no C or H leaves no faster than its vapour pressure in that functional allows (where it isn't also a reactant, and the calculated solids and 100 Pa of O2 can make it up; RPBE's is often many powers of ten above the others', and can give false etching), and the face keeps its structure. In a cycle, residues stay on top and block the face, and a solid that their chemical potentials favour is only noted. The precursor was also run by itself, on the steps that all its cycles on this face share, and once more with its metal's carbides, nitrides, oxides and phosphides free to grow and one atomic layer of the film within reach. Any carbon of its own can also become graphite, with no barrier, in a third such run, and in no other. In those three its own O, and its N except on a nitride, are crowded as its other fragments are. No other solid has a surface of its own, so the model can miss the growth of an oxide that ends a real window. The cycles ended sooner only where they repeated exactly, or were very slow to integrate. Any others are marked as still changing if their deposit varied by over 5% plus 0.005 atoms a nm² in the last 30, unless they swing. A swing's mean can depend on the time steps. Bare foreign adatoms that are under 1e-20 a site name no solid, unless the face also holds islands of them, or bare carbon chains.", "crowding": "A fragment's binding weakens as in DFT's layers of it, or of one with the same two or more atoms other than H, and steeply beyond the densest, which a small cell can make too sharp for a large ligand. Any other, and NH3, is raised by the layer's spreading pressure times its van der Waals footprint, and if it's volatile by at most its binding. Any attraction in DFT's layers is left out, unless single atoms gather into islands. A gas with a calculated vapour pressure counts as volatile above 1e-4 Pa, a sharp switch that can itself start or stop the growth. Only this cycle's own layers lend their curves, so another cycle on this face may crowd the same fragment differently. A molecule that may lie on top of the layer takes almost no room, so one that evaporates slowly can pile up past a layer. A metal complex's saddle is raised as its reactants are, and any other by the mean of its two sides. There are no hydrogen bonds between unlike species, so NH3 and H2O are hindered too much. In 5678 of our rev-vdW-DF2 calculations of a fragment or a saddle in a layer of another, made after this rule was chosen, the mean rise was 0.52 eV, and 0.80 eV by this rule, whose mean error was 0.50 eV (77% of the rises' mean size). 40% of those layers were of O, CO, Cl or F, and 75% on pure metals. A full layer can jam, since a step's products need their whole size in it, which can give a false lack of growth. Growth can be very sensitive to those sizes: making one residue 7% smaller cut one cycle's a hundredfold, and giving fragments that differ only in H their own sizes, in place of one, moved some onsets by over 200 K, in several functionals alike. The model also assumes that H crowds only H, that bare metal atoms crowd only each other, that a co-reactant's own O, N, halogen, Si, B, Al or Zn species crowd only each other (but for O beside a halide or oxide precursor), and that all the rest crowd each other. In DFT's layers those groups do crowd each other. The assumption stands in for a real layer's defects and for reactions on top of it, so the groups' amounts can add up to more than a real face holds. One further run has a single group. Where a layer was calculated in two cells, and its lone fragment binds more strongly in the wider one than in the narrower, that gain is left out, as is any smaller repulsion."}, "checks_against_measurements": ["This model missed our pass mark against published processes (70% of each outcome right, and temperatures within 50 K, better than guessing their median and 75% in order). So did an earlier version, whose cases guided its changes. It ran at its own doses, on flat faces, and is fitted to no case, but wasn't built blind to any. Growth counted, self-limited or not, at any temperature that the paper tried, unless one foreign solid stayed favoured. The figures are rev-vdW-DF2's. Its new cases are too few for a pass. Of 6 processes that grew the metal, it grew it in 3, but all of those are just old cases with one more dose. In 6 that grew an oxide or a nitride, it grew no metal, but nothing else either. For 7 precursors, its temperatures of decomposition were a mean 219 K from the published ones (42% of the absolute temperature; +162 K with its sign), or 120 K (23%; +40 K) if their carbon can become graphite, against 85 K for guessing their median. Many of the published ones are only upper bounds, and one is disputed. On the old cases, which are no test of the changes, it grew the metal in 19 of the 24 that did (RPBE in 4, and rev-vdW-DF2 in 2 if every adsorbate crowds every other), and wrongly in 3 of the 11 that didn't. It was off by 78 K (16%; +58 K) in 18 lowest reported temperatures of growth, against 47 K for guessing, and by 267 K (50%; +255 K) in 8 of decomposition, or 126 K (24%; +37 K) with graphite, against 86 K. Temperatures outside 50 to 650 °C count as those ends, and without graphite 9 of the 15 precursors didn't decompose below 650 °C. Most of the processes that grew the metal burn the ligands of Ru, Rh or Ir, and none confirms the model's growth from a chloride, or of a silicide or an aluminide.", "The model also missed our pass mark on published processes for Co, Cu, Ni, Pt, W and four nitrides, with no silicide or aluminide among them. They were listed beforehand, but the model was then changed after runs on closely related cycles, and a few weren't calculated. In rev-vdW-DF2 it grew the metal in 13 of 15 that did (7 if every adsorbate crowds every other, and 4 in RPBE), though two of those were only a Cu precursor's own decomposition. The count stayed at 13 until more of nitrogen's steps were added, which made it 14, but that came after these results had been seen, so the gain is no test. It grew the metal in just 2 of 12 more that had been set aside as poorer tests. It grew a conducting nitride in 2 of 10 that did, and only from 450 °C. Of 28 that gave an oxide, another nitride or nothing, it wrongly grew the conductor in 11 (4 with that crowding), and nothing in 14. With O₂ or O₃ as the only co-reactant, all 12 processes of Co, Cu, Ni and W really gave oxides, but it gave the metal in 7. It was off by a mean 122 K (23% of the absolute temperature; +89 K with its sign) in 11 lowest reported temperatures of growth, most of all on the nitrides, against 79 K for guessing their median. In 11 temperatures of decomposition, many only bounds and none on Cu or Ni, it was off by 264 K (51%; +264 K), or 135 K (26%; +84 K) with graphite, against 66 K. Those figures count as 650 °C the 2 that didn't grow below that, and the 7 that didn't decompose (1 with graphite).", "Against the tabulated enthalpies of 26 whole reactions of 12 precursors (halides, carbonyls and RuO₄), for each molecule of precursor, the mean absolute error was 1.57 eV (47% of the mean size) in rev-vdW-DF2, 1.59 (47%) in r²SCAN+rVV10, 1.94 (57%) in optB88-vdW and 1.76 (52%) in RPBE. Every one was too far uphill in every method, so the methods' spread doesn't show this error. VASP repeated three of them in all but RPBE, and was a further 0.05 to 0.36 eV uphill (2% to 13% of the error). In rev-vdW-DF2, 93 differences between them of over 0.3 eV (5.1 on average) were 15% off, and 95% had the right sign. So rev-vdW-DF2 missed our pass mark (0.5 eV and 15%). For 3 that burn two precursors' ligands, the mean absolute error was 5.53 eV (8.9% of the mean size) in rev-vdW-DF2, 4.46 (7.1%) in r²SCAN+rVV10, 5.67 (9.1%) in optB88-vdW and 4.88 (7.8%) in RPBE. So rev-vdW-DF2 missed our pass mark (the same).", "Against 15 barriers of small molecules on Ru, Rh, Ir and NiAl, derived from measurements (three are those of functionals that match molecular beams, one of them RPBE), the mean absolute error was 0.41 eV (46% of the mean size) in rev-vdW-DF2, 0.50 (55%) in r²SCAN+rVV10, 0.35 (39%) in optB88-vdW and 0.16 (18%) in RPBE. On average rev-vdW-DF2 put the 7 from the gas 0.56 eV (77%) too low, the 5 splittings on the surface 0.29 eV (31%) too low and the 3 recombinations 0.28 eV (22%) too high. In rev-vdW-DF2, 29 differences between them of over 0.2 eV (0.87 on average) were 58% off, and 86% had the right sign. So rev-vdW-DF2 missed our pass mark (0.2 eV and 25%, with differences under 50% off and 85% right in sign). RPBE met it. Trends between faces are barely tested. No measured case had a halogen, a precursor or a large ligand, or was on Mo or a silicide.", "Against 9 binding energies of H, O and small molecules on Ru, Rh and Ir, derived from measurements, the mean absolute error was 0.33 eV (29% of the mean size) in rev-vdW-DF2, 0.49 (43%) in r²SCAN+rVV10, 0.33 (29%) in optB88-vdW and 0.29 (25%) in RPBE. In rev-vdW-DF2, all of them were too strong. RPBE's error is mostly that of NH₃ and two alkanes, which it binds too weakly or not at all. In rev-vdW-DF2, 7 differences between them of over 0.2 eV (0.61 on average) were 25% off, and 100% had the right sign. So rev-vdW-DF2 missed our pass mark (0.2 eV and 25%, with differences under 50% off and 85% right in sign). Trends between faces are barely tested. No measured case had a halogen, a precursor or a large ligand, or was on Mo or a compound."], "this_network": {"fragments": 68, "steps": {"with a saddle": 95, "with an estimated top": 2}, "layers": 13}, "how_steps_are_given": "Each functional's list is the reaction energy and the barrier (electronic, in eV), and log10 of the rate constant per second at 200, 300 and 400 °C. All are for the bare face, and count from reactants that lie apart, so crowding changes them. A rate is the constant times each reactant's coverage, and a landing's is for one site at its dose's pressure. The bonds and the prefactor are rev-vdW-DF2's, and the prefactor goes with the electronic barrier at 300 °C. The lists of fastest steps rank only scissions, chosen transfers and desorption, and not additions or most other reverse steps, which may be faster.", "cycle": {"simulation": "rev-vdW-DF2's at 200 °C", "outcome": "self-limited growth, with solid C favoured", "its last cycle's balance for each Cu atom, to two figures, without traces but with side reactions, which an endless supply of gas can make huge": "2 Cu(P(CH3)3)(acac)(g) → Cu(s) + 0.99 Cu(acac)2(g) + 2 P(CH3)3(g)", "route": "One closed route along that cycle's net flows, for one unit of Cu. Others run beside it, so its net reaction needn't be the balance. On balance this route takes up no CH3CH(CH3)OH.", "net": {"reaction": "2 Cu(P(CH3)3)(acac)(g) → Cu(s) + Cu(acac)2(g) + 2 P(CH3)3(g)", "electronic energy, and free energy at 200, 300 and 400 °C with each gas at 1 bar, in eV": {"rev-vdW-DF2": [0.54, -0.07, -0.18, -0.28], "r²SCAN+rVV10": [0.28, -0.33, -0.44, -0.55], "optB88-vdW": [0.55, -0.06, -0.17, -0.28], "RPBE": [0.63, 0.02, -0.09, -0.19]}, "agreement": "The functionals agree on the sign at 300 °C, where they differ by up to 0.35 eV, or 159% of its mean size.", "by_other_methods": {"about": "Enthalpy at 298 K, partly from measurement. The gases and the solid's free atoms are in each method, in Gaussians, with rev-vdW-DF2's vibrations. The atoms condense by their elements' measured enthalpies of sublimation (CRC Handbook, 2000), and a compound forms from its elements in rev-vdW-DF2. It has no spin–orbit coupling, whose lowering of a heavy atom would put deposition further downhill. No rate or simulation uses it. Against the tabulated enthalpies of 12 reductions of gaseous halides and oxides by H₂, the mean absolute error was 0.46 eV (20% of the mean size) in ωB97M-V, 0.55 (23%) in ωB97M(2) and 0.35 (15%) in CCSD(T). So ωB97M-V missed our pass mark (0.5 eV and 15%). On the 26 reactions by which the slabs' methods were checked, the mean absolute error was 0.72 eV (21% of the mean size) in ωB97M-V, 0.85 (25%) in ωB97M(2) and 0.32 (9.4%) in CCSD(T). On the 3 that burn ligands, the mean absolute error was 1.68 eV (2.7% of the mean size) in ωB97M-V, 1.68 (2.7%) in ωB97M(2) and 0.32 (2.1%) in CCSD(T) (on the 1 that gave a value). No scored case had Rh or Ir.", "enthalpy_at_25_°C_eV": {"ωB97M-V": 0.35, "ωB97M(2)": 1.18}}}, "doses": [{"dose": "Cu(P(CH3)3)(acac)", "sum": "2 Cu(P(CH3)3)(acac)(g) → Cu(s) + Cu(acac)2(g) + 2 P(CH3)3(g)", "steps": [{"step": "Cu(P(CH3)3)(acac)(g) → Cu(P(CH3)3)(acac)*", "times": "2", "rev-vdW-DF2": [-1.8, 0.0, 3.7, 3.7, 3.6], "r²SCAN+rVV10": [-2.34, 0.0, 3.7, 3.7, 3.6], "optB88-vdW": [-2.01, 0.0, 3.7, 3.7, 3.6], "RPBE": [0.26, 0.26, -4.7, -4.1, -3.6]}, {"step": "Cu(P(CH3)3)(acac)* → Cu(acac)* + P(CH3)3*", "times": "2", "rev-vdW-DF2": [-0.07, 0.37, 8.0, 8.7, 9.2], "r²SCAN+rVV10": [-0.1, 0.32, 8.6, 9.2, 9.6], "optB88-vdW": [0.0, 0.39, 7.8, 8.6, 9.1], "RPBE": [-0.36, 0.61, 5.4, 6.6, 7.4], "bonds_at_the_saddle": "Cu–P 2.53 Å", "log10_prefactor": 12.0}, {"step": "Cu(acac)* → Cu* + acac*", "rev-vdW-DF2": [0.57, 0.67, 5.7, 7.0, 7.8], "r²SCAN+rVV10": [0.52, 0.65, 5.9, 7.1, 7.9], "optB88-vdW": [0.53, 0.62, 6.3, 7.4, 8.2], "RPBE": [0.96, 1.08, 1.3, 3.3, 4.7], "bonds_at_the_saddle": "Cu–O 2.54 Å", "log10_prefactor": 12.8}, {"step": "Cu(acac)* + acac* → Cu(acac)2*", "rev-vdW-DF2": [0.04, 0.14, 10.9, 11.1, 11.3], "r²SCAN+rVV10": [0.05, 0.14, 10.8, 11.1, 11.3], "optB88-vdW": [-0.02, 0.09, 11.4, 11.6, 11.7], "RPBE": [0.54, 0.54, 7.2, 8.2, 9.0], "bonds_at_the_saddle": "Cu–O 2.41 Å", "log10_prefactor": 12.4}, {"step": "Cu(acac)2* → Cu(acac)2(g)", "rev-vdW-DF2": [1.55, 1.55, 1.6, 4.4, 6.4], "r²SCAN+rVV10": [2.0, 2.0, -3.2, 0.4, 2.9], "optB88-vdW": [1.8, 1.8, -1.0, 2.2, 4.5], "RPBE": [-0.94, 0.0, 13.0, 13.1, 13.1], "log10_prefactor": 18.0}, {"step": "P(CH3)3* → P(CH3)3(g)", "times": "2", "rev-vdW-DF2": [1.46, 1.46, 1.7, 4.2, 6.0], "r²SCAN+rVV10": [1.77, 1.77, -1.5, 1.5, 3.7], "optB88-vdW": [1.51, 1.51, 1.2, 3.8, 5.6], "RPBE": [0.48, 0.48, 12.2, 12.8, 13.1], "log10_prefactor": 17.1}, {"step": "Cu* → Cu(s)", "reaction_energy_eV": {"rev-vdW-DF2": -0.81, "r²SCAN+rVV10": -0.97, "optB88-vdW": -0.76, "RPBE": -0.7}}]}]}, "competing_reactions": {"fastest_steps_of_each_reactant_and_ligand": {"Cu(P(CH3)3)(acac)*": [{"step": "Cu(P(CH3)3)(acac)* → Cu(P(CH3)3)* + acac*", "rev-vdW-DF2": [0.33, 0.37, 9.1, 9.7, 10.2], "r²SCAN+rVV10": [0.28, 0.33, 9.5, 10.1, 10.5], "optB88-vdW": [0.36, 0.37, 9.0, 9.7, 10.2], "RPBE": [0.06, 0.37, 9.0, 9.7, 10.2], "bonds_at_the_saddle": "Cu–O 2.34 Å", "log10_prefactor": 13.0}, {"step": "Cu(P(CH3)3)(acac)* → Cu(acac)* + P(CH3)3*", "values": "as above"}, {"step": "Cu(P(CH3)3)(acac)* + H* → Cu(P(CH3)3)* + Hacac*", "note": "Its top isn't a converged saddle, but is held where a learned potential's was.", "rev-vdW-DF2": [0.24, 0.9, 4.6, 6.2, 7.4], "r²SCAN+rVV10": [0.56, 1.08, 2.7, 4.6, 6.0], "optB88-vdW": [0.27, 0.95, 4.1, 5.8, 7.0], "RPBE": [-0.36, 0.87, 4.9, 6.5, 7.6], "log10_prefactor": 14.2}, {"step": "Cu(P(CH3)3)(acac)* → Cu(P(CH3)3)(acac)(g)", "rev-vdW-DF2": [1.8, 1.8, -0.5, 2.7, 4.9], "r²SCAN+rVV10": [2.34, 2.34, -6.2, -2.0, 1.0], "optB88-vdW": [2.01, 2.01, -2.7, 0.9, 3.4], "RPBE": [-0.26, 0.0, 13.0, 13.1, 13.1], "log10_prefactor": 18.6}], "CH3CH(CH3)OH*": [{"step": "CH3CH(CH3)OH* → CH3CH(CH3)OH(g)", "rev-vdW-DF2": [0.54, 0.54, 11.0, 11.8, 12.4], "r²SCAN+rVV10": [0.72, 0.72, 9.0, 10.2, 11.0], "optB88-vdW": [0.62, 0.62, 10.1, 11.1, 11.8], "RPBE": [-0.18, 0.0, 13.0, 13.1, 13.1], "log10_prefactor": 16.6}, {"step": "CH3CH(CH3)OH* → CH3CH(CH3)O* + H*", "rev-vdW-DF2": [-0.13, 1.09, 3.1, 4.8, 6.0], "r²SCAN+rVV10": [-0.41, 1.03, 3.8, 5.4, 6.5], "optB88-vdW": [-0.12, 1.13, 2.7, 4.5, 5.7], "RPBE": [0.24, 1.33, 0.6, 2.7, 4.3], "bonds_at_the_saddle": "O–H 1.40 Å", "log10_prefactor": 14.4}, {"step": "CH3CH(CH3)OH* → CH3C(CH3)OH* + H*", "rev-vdW-DF2": [0.96, 1.33, 0.4, 2.6, 4.1], "r²SCAN+rVV10": [0.82, 1.33, 0.4, 2.6, 4.1], "optB88-vdW": [1.02, 1.39, -0.2, 2.1, 3.7], "RPBE": [1.34, 1.42, -0.5, 1.7, 3.3], "bonds_at_the_saddle": "C–H 2.60 Å", "log10_prefactor": 14.3}], "acac*": [{"step": "acac* → CH3C(O)CHC(CH2)O* + H*", "rev-vdW-DF2": [0.44, 1.16, 1.4, 3.2, 4.5], "r²SCAN+rVV10": [0.18, 1.05, 2.5, 4.1, 5.3], "optB88-vdW": [0.57, 1.29, -0.1, 2.0, 3.5], "RPBE": [0.95, 1.57, -3.0, -0.4, 1.4], "bonds_at_the_saddle": "C–H 1.68 Å", "log10_prefactor": 13.4}, {"step": "acac* → CH3C(CH)O* + CH3CO*", "rev-vdW-DF2": [1.1, 1.28, -0.8, 1.4, 3.1], "r²SCAN+rVV10": [1.03, 1.26, -0.6, 1.6, 3.2], "optB88-vdW": [1.2, 1.38, -1.9, 0.6, 2.3], "RPBE": [1.09, 1.5, -3.2, -0.5, 1.4], "bonds_at_the_saddle": "C–C 2.19 Å", "log10_prefactor": 12.7}], "P(CH3)3*": [{"step": "P(CH3)3* → P(CH3)3(g)", "values": "as above"}, {"step": "P(CH3)3* → P(CH3)2* + CH3*", "rev-vdW-DF2": [0.85, 1.66, -4.4, -1.4, 0.7], "r²SCAN+rVV10": [0.63, 1.66, -4.4, -1.4, 0.8], "optB88-vdW": [0.95, 1.71, -4.9, -1.8, 0.4], "RPBE": [1.01, 1.84, -6.2, -2.9, -0.5], "bonds_at_the_saddle": "C–P 2.58 Å", "log10_prefactor": 13.3}]}, "the_precursor_alone": {"about": "One dose and purge of the precursor on the clean face at 400 °C, in rev-vdW-DF2's simulation.", "gases_given_off_less_taken_up_per_nm2": {"Cu(P(CH3)3)(acac)(g)": -88, "P(CH3)3(g)": 88, "Cu(acac)2(g)": 38, "CH2CO(g)": 6.7, "Hacac(g)": 5.1, "H2O(g)": 2.6, "CH3CCH(g)": 2.4}, "left_on_each_nm2": {"CH3C(C)O*": 2.9, "CH2CC*": 1.2, "O*": 1.1, "CH3CC*": 0.084, "CH3C(CH)O*": 0.054}, "one_of_its_routes": "Cu(P(CH3)3)(acac)(g) → 1/2 Cu(s) + 1/2 Cu(acac)2(g) + P(CH3)3(g)", "steps": [{"step": "Cu(P(CH3)3)(acac)(g) → Cu(P(CH3)3)(acac)*", "values": "as above"}, {"step": "Cu(P(CH3)3)(acac)* → Cu(acac)* + P(CH3)3*", "values": "as above"}, {"step": "Cu(acac)* → Cu* + acac*", "times": "1/2", "values": "as above"}, {"step": "Cu(acac)* + acac* → Cu(acac)2*", "times": "1/2", "values": "as above"}, {"step": "Cu(acac)2* → Cu(acac)2(g)", "times": "1/2", "values": "as above"}, {"step": "P(CH3)3* → P(CH3)3(g)", "values": "as above"}, {"step": "Cu* → Cu(s)", "times": "1/2", "values": "as above"}]}, "by_thermodynamics": {"about": "Each reactant's most favourable overall reaction by itself or with the film, whatever its rate, among the calculated solids and this network's gases, by rev-vdW-DF2's free energy at 300 °C.", "Cu(P(CH3)3)(acac)": {"reaction": "2 Cu(s) + Cu(P(CH3)3)(acac)(g) → Cu3P(s) + 3 C(s) + CO2(g) + 4 CH4(g)", "electronic energy, and free energy at 200, 300 and 400 °C with each gas at 1 bar, in eV": {"rev-vdW-DF2": [-2.34, -4.97, -5.47, -5.94], "r²SCAN+rVV10": [-2.42, -5.05, -5.55, -6.03], "optB88-vdW": [-2.23, -4.86, -5.36, -5.83], "RPBE": [-2.19, -4.82, -5.31, -5.79]}, "agreement": "The functionals agree on the sign at 300 °C, where they differ by up to 0.24 eV, or 4% of its mean size."}, "CH3CH(CH3)OH": {"reaction": "CH3CH(CH3)OH(g) → 1/2 C(s) + 1/2 CO2(g) + 2 CH4(g)", "electronic energy, and free energy at 200, 300 and 400 °C with each gas at 1 bar, in eV": {"rev-vdW-DF2": [-0.65, -1.7, -1.89, -2.07], "r²SCAN+rVV10": [-0.63, -1.68, -1.87, -2.05], "optB88-vdW": [-0.7, -1.75, -1.94, -2.12], "RPBE": [-0.94, -1.99, -2.18, -2.36]}, "agreement": "The functionals agree on the sign at 300 °C, where they differ by up to 0.31 eV, or 16% of its mean size."}}, "decomposition_in_the_gas": {"method": "Single points in Gaussian bases in our DFT code, on PBE0-D3(BJ) structures, for the single steps that a search with the learned potential OrbMol-v2 found likeliest. Saddles have transition-state theory's rates, and bonds that break without one a ceiling, from rejoining at every collision. The rates are for 10 Pa of the vapour in 100 Pa of N2, and are forward ones alone, so less is lost where the products rejoin. Surfaces, chains and routes of several steps aren't counted, and can be far faster. Against 5 measured rates of silanes' and aluminium alkyls' eliminations at high pressure, the rates were off by a mean factor of 18.1 in ωB97M-V, 19.8 in PBE0-D3(BJ) and 86.0 in r²SCAN-D4. As free-energy barriers, in ωB97M-V, 8 differences between them of over 0.2 eV (0.68 on average) were 29% off, and 100% had the right sign. So ωB97M-V missed our pass mark (tenfold, with differences under 50% off and 85% right in sign). No transition metal's rate was checked, nor the slowing at low pressure. These rates aren't in the simulation.", "Cu(P(CH3)3)(acac)": {"fastest_at_400_°C": "Cu(P(CH3)3)(acac) → Cu(acac) + P(CH3)3", "log10 of a ceiling on the calculated channels' forward rate per second at 200, 300 and 400 °C": {"ωB97M-V": [-0.7, 2.6, 4.8], "PBE0-D3(BJ)": [-2.0, 1.4, 3.9], "r²SCAN-D4": [-4.5, -0.6, 2.1], "ωB97M(2)": [-3.0, 0.6, 3.1], "CCSD(T)": [-1.6, 1.8, 4.1]}}, "CH3CH(CH3)OH": {"fastest_at_400_°C": "CH3CH(CH3)OH → CH3CHCH2 + H2O", "log10 of the calculated channels' forward rate per second at 200, 300 and 400 °C": {"ωB97M-V": [-16.1, -10.9, -7.3], "PBE0-D3(BJ)": [-15.7, -10.5, -6.9], "r²SCAN-D4": [-14.0, -9.2, -5.6], "ωB97M(2)": [-16.6, -11.3, -7.6], "CCSD(T)": [-16.9, -11.6, -7.8]}}}}, "simulated_growth": {"about": "Simulated every 25 °C. Growth is the metal's atoms a nm² in the last cycle, and counts from 0.15. It's unlimited, as in chemical vapour deposition, if it's over 30 or if a dose of the precursor by itself still deposits over a quarter as much after 200 to 1,900 s of it, on the shared steps, which lack any traps or routes that this cycle's add. That deposit may then still be changing, by tenfold or more. What one reactant deposits otherwise is named at about that share, and etching is a net loss of the metal. Such rates assume an endless supply of gas. Self-limited growth needn't be saturated, since the cycle may clear the residues that stop a reactant by itself. A window is where growth is self-limited, the metal's share of the deposit is within 9 at.% of the film's, the precursor doesn't go on depositing with its residues, and no foreign solid is named. One is named only if it's favoured at the end of every dose (in unlimited growth, of the precursor's), among the elements and the incomplete set of compounds, nearly all binary, that were calculated. The face also has to hold over one atom a nm² of each of its foreign elements, even if only in whole ligands, so a solid may be favoured within a window too. Of several, the one that gains most for each of its atoms is named, though another may be more stable. All four functionals put every checked deposition from a halide, a carbonyl or RuO4 too far uphill, by about half of its enthalpy's mean size, so a lack of growth, or etching, may be false even where they agree.", "doubt": "The precursor's carbon has no sink in the model's main runs, so any that stays shuts the face, and limits the growth by assumption. A lack of deposition by the precursor alone, or a window's upper end, is therefore no sign that it's stable. In the other limit, if its carbon can also become graphite with no barrier, which may be too easy, the precursor alone first goes on depositing at 50 °C in rev-vdW-DF2. Only bare C atoms and chains become graphite, so any other fragments can jam the face, and delay that by over 100 K. Growth counts as self-limited at 175 to 200 and 575 to 625 °C in rev-vdW-DF2; 575 °C in r²SCAN+rVV10; 225 to 275, 450, 575 and 625 to 650 °C in optB88-vdW, though it's unlimited at a lower temperature. Only thresholds tell the two apart, so it may still rise in step with the dose. ", "rev-vdW-DF2": {"°C": [100, 150, 200, 250, 300, 350, 400], "Cu in a cycle": [13000, 100, 0.31, 0.059, 0, 0, 0], "Cu from the precursor alone, with no sink for its carbon": [19000, 2100, 0.0054, 0, 0.014, 0.017, 0], "Cu from the precursor alone, if its residues can form solids, and its carbon graphite, with no barrier": [19000, 2100, 0.0055, 0, 0.014, 0.017, 0], "still_changing_in_the_last_cycle": "100 to 275, 450 to 525 and 600 °C", "earlier_cycles_that_did_grow_where_the_last_doesn't,_if_ten_or_more": {"225 °C": 75, "250 °C": 40, "275 °C": 26, "300 °C": 14}, "C left in broken ligands by its first dose": [0.78, 3.4, 10, 17, 17, 14, 13]}, "r²SCAN+rVV10": {"°C": [100, 150, 200, 250, 300, 350, 400], "Cu in a cycle": [23000, 69000, 57000, 71000, 7400, 510, 0], "Cu from the precursor alone, with no sink for its carbon": [2600, 13000, 0, 0, 0, 0.0063, 0.011], "Cu from the precursor alone, if its residues can form solids, and its carbon graphite, with no barrier": [2600, 13000, 0, 0, 0, 0.01, 0.021], "still_changing_in_the_last_cycle": "475 to 525 °C", "C left in broken ligands by its first dose": [4.6, 7.6, 13, 12, 17, 17, 16]}, "optB88-vdW": {"°C": [100, 150, 200, 250, 300, 350, 400], "Cu in a cycle": [58000, 4300, 2200, 1.1, 0.021, 0, 0], "Cu from the precursor alone, with no sink for its carbon": [56000, 74000, 0.02, 0.01, 0.029, 0.029, 0], "the same if its residues can form solids": [56000, 74000, 0.025, 0.017, 0.029, 0.062, 0.11], "Cu from the precursor alone, if its residues can form solids, and its carbon graphite, with no barrier": [56000, 74000, 0.025, 0.017, 0.029, 0.062, 0.12], "still_changing_in_the_last_cycle": "150, 225 to 300 and 450 to 525 °C", "earlier_cycles_that_did_grow_where_the_last_doesn't,_if_ten_or_more": {"300 °C": 59, "325 °C": 23, "350 °C": 10}, "C left in broken ligands by its first dose": [0.081, 0.45, 4.9, 16, 17, 15, 12]}, "RPBE": {"°C": [100, 150, 200, 250, 300, 350, 400], "Cu in a cycle": [0, 0, 0, 0, 0, 0, 0], "Cu from the precursor alone, with no sink for its carbon": [0, 0, 0, 0, 0, 0, 0], "Cu from the precursor alone, if its residues can form solids, and its carbon graphite, with no barrier": [0, 0, 0, 0, 0, 0, 0], "C left in broken ligands by its first dose": [0, 0, 0, 0, 0, 0, 0], "at_400_°C_where_the_cycles_give_no_growth": {"left_on_each_nm2": {}, "most_limiting_step": "Cu(P(CH3)3)(acac)* → Cu(P(CH3)3)* + acac*, in the dose and purge of Cu(P(CH3)3)(acac). Its barrier on the bare face is 0.37 eV. Made ten times faster both ways, it raises the growth a few cycles later from 5.8e-06 to 4.7e-05, the most of 24 tried that pile up no residue. Over the last 20 of 200 more cycles the mean growth is 4.7e-05 with that haste, and 5.8e-06 without."}}, "rev-vdW-DF2, if every adsorbate crowds every other": {"50 to 100 °C": "unlimited growth", "125 to 150 °C": "unlimited growth, with solid C favoured", "175 to 250 °C": "self-limited growth, with solid C favoured", "275 to 550 °C": "no growth of Cu, with solid C favoured", "575 to 600 °C": "self-limited growth", "625 to 650 °C": "self-limited growth, with solid C favoured"}}, "one_simulated_cycle": {"about": "Cycle 100 of rev-vdW-DF2's simulation at 200 °C, on each nm². Only the largest amounts are given.", "doses": [{"dose": "Cu(P(CH3)3)(acac)", "gases_given_off_less_taken_up": {"P(CH3)3(g)": 0.62, "Cu(P(CH3)3)(acac)(g)": -0.62, "Cu(acac)2(g)": 0.31}, "left_after_its_purge": {"CH3C(CH)O*": 4.5, "CH3C(C)O*": 0.94, "O*": 0.21, "CH3CC*": 0.2}}, {"dose": "CH3CH(CH3)OH", "gases_given_off_less_taken_up": {}, "left_after_its_purge": {"CH3C(CH)O*": 4.5, "CH3C(C)O*": 0.93, "O*": 0.22, "CH3CC*": 0.2}}]}, "simulated_window_up_to_400_°C": {"rev-vdW-DF2": "none", "r²SCAN+rVV10": "none", "optB88-vdW": "none", "RPBE": "none", "agreement": "No functional has one.", "rev-vdW-DF2, if every adsorbate crowds every other": "none", "self-limited growth, without the window's other conditions": {"rev-vdW-DF2": "175 to 200 °C", "r²SCAN+rVV10": "none", "optB88-vdW": "225 to 275 °C", "RPBE": "none"}}}